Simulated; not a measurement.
{"formula": "WRuPd", "space_group": "Cmcm", "property": "orbital make-up of the electronic states", "method": {"name": "r²SCAN, with Löwdin's projections of the states", "program": "our DFT code", "known_error": "In our tests on 61 crystals, our DFT code and VASP agreed within 0.05 eV on a centre and 1 point on a share nine times in ten, but another choice of orbitals often changes a share by 10 to 60% of itself, and typically moves a centre by 0.1 eV, or by 0.3 for an early metal's d and 0.7 for a metal's p."}, "notes": ["Our DFT code projects the states on free atoms' orbitals, made orthogonal by Löwdin's method, and our own script averages over energy, so counts and shares are approximate.", "A shell's centre is the mean energy of the middle 80% of its filled states, over all its element's atoms, and its marks are the means around their 10% and 90% points. Its count includes its share of the bonds, so a formally empty shell has one too.", "Energies are from the Fermi level, and states are counted down to −12 eV, or −17 for W 5d. A shell may have gaps between its marks, so its centre is a mean and needn't be a level. Weight in a distant band can pull a mark far out, and the centre too.", "Densities of states are of both spins, and are converged to about 5%, except beside narrow peaks and in dips. Those at the Fermi level are averaged over about 0.1 eV, so beside a steep edge they take in its tail.", "The rest of the states lies in shells that aren't named, such as most elements' outer s, or in no orbital, as between the atoms. Most metals' empty p shells aren't projected on, so their neighbours' counts and shares take in part of that weight.", "These states are calculated without spin–orbit coupling, which would split W 5d."], "values": {"filled_shells": {"W 5d": {"electrons_per_atom": 4.8, "centre_eV": -3.0, "lower_mark_eV": -5.5, "upper_mark_eV": -0.6}, "Ru 4d": {"electrons_per_atom": 7.2, "centre_eV": -2.91, "lower_mark_eV": -5.3, "upper_mark_eV": -0.7}, "Pd 4d": {"electrons_per_atom": 9.2, "centre_eV": -3.53, "lower_mark_eV": -5.6, "upper_mark_eV": -1.3}}, "states_at_the_fermi_level_per_eV_per_atom": 0.74, "mean_states_per_eV_per_atom_in_ranges_from_the_fermi_level": {"−1.5 to 0 eV": 1.02, "−0.3 to 0 eV": 0.79, "0 to 0.3 eV": 0.67, "0 to 1.5 eV": 0.63}, "shares_at_the_fermi_level_percent": {"Ru 4d": 36, "W 5d": 36, "Pd 4d": 15, "the rest": 12}, "states_at_the_fermi_level_per_eV_per_atom_of_its_element": {"W 5d": 0.81, "Ru 4d": 0.81, "Pd 4d": 0.33}}, "structure": {"cell": {"a": 2.832, "b": 14.143, "c": 4.389}, "sites": [["W", "4c", 0, 0.1021, 0.25], ["Ru", "4c", 0, 0.4416, 0.25], ["Pd", "4c", 0, 0.7728, 0.25]], "relaxed_in": "r²SCAN", "starting_structure": "a calculated one from the Alexandria database"}, "ground_state": {"method": "r²SCAN", "program": "our DFT code", "energy_above_hull_meV_per_atom": 64, "magnetic_order": "none"}, "notes_on_the_results": {"notes": ["Within 1.5 eV of the Fermi level the density of states, per eV and atom and averaged over about 0.1 eV, is highest (1.46) at −1.45 eV. Within 1.5 eV of the Fermi level it is lowest (0.55) at +1.00 eV."]}, "run_times": {"this_property": ["Our DFT code, r²SCAN single point with density of states (6 atoms, 1,352 k-points, 8,640-point k-mesh for the density of states): 24 s on 16 vCPUs (AMD EPYC)."]}}